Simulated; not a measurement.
{"formula": "Dy2PtAl6Si4", "space_group": "R-3m", "property": "plasma frequency and Fermi velocity", "method": {"name": "r²SCAN", "program": "Our DFT code and BoltzTraP2 26.3.1", "known_error": "In our tests on 28 metals, its plasma frequencies missed the measured ones by 13% in the median and were mostly too high, most of all in the magnets Fe and FeSn, at 1.7 and 2.6 times the measured."}, "notes": ["BoltzTraP2 interpolated the bands from 1633 irreducible k-points. The sums over the Fermi surface are at 300 K, without spin–orbit coupling. The plasma frequency is Drude's, unscreened. All electrons are taken to have one mean free path λ, which isn't calculated. Correlations that make electrons heavier are left out.", "The remaining notes are on the crystal's structure and ground state.", "Dy is calculated as trivalent, with its 4f electrons held in the core, so their moment and levels are left out. Its PAW file is pslibrary's, regenerated with an added f projector that was set by agreement with VASP.", "The ground state's values with spin–orbit coupling are our DFT code's without it, plus the changes that VASP finds in r²SCAN, since our DFT code can't add it with our PAW files that hold 4f electrons in the core."], "values": {"plasma_frequency_eV": 4.0, "rms_fermi_velocity_1e5_m_per_s": 7.41, "resistivity_times_mean_free_path_1e-16_ohm_m2": 24.0, "lowest_plasma_frequency_eV": 1.95, "highest_plasma_frequency_eV": 4.7, "resistivity_times_mean_free_path_along_best_axis_1e-16_ohm_m2": 17.6, "resistivity_times_mean_free_path_along_worst_axis_1e-16_ohm_m2": 86.6}, "structure": {"cell": {"a": 4.146, "c": 50.759}, "sites": [["Dy", "6c", 0, 0, 0.4337], ["Pt", "3a", 0, 0, 0], ["Al", "6c", 0, 0, 0.0497], ["Al", "6c", 0, 0, 0.1849], ["Al", "6c", 0, 0, 0.3182], ["Si", "6c", 0, 0, 0.135], ["Si", "6c", 0, 0, 0.2662]], "relaxed_in": "r²SCAN", "starting_structure": "a measured one from the Crystallography Open Database"}, "ground_state": {"method": "r²SCAN", "program": "our DFT code", "energy_above_hull_meV_per_atom": 0, "magnetic_order_without_4f_moments": "none"}, "notes_on_the_results": {"notes": ["The plasma frequency is 4.70 eV in the ab plane and 1.95 along c, with a root mean square of 4.00. On their own k-mesh, these sums have 0.22 states per eV and atom at the Fermi level.", "The resistivity times λ is 17.6 × 10⁻¹⁶ Ω m² in the ab plane and 86.6 along c, with a harmonic mean of 24.0."]}, "run_times": {"this_property": ["Our DFT code, r²SCAN single point with band energies, 9 runs (13 atoms, 200 k-points): from 7 s (bands at 40 k-points) to 39 s (bands at 1,633 k-points) on 16 vCPUs (AMD EPYC), summing to 2.6 min.", "BoltzTraP2, band interpolation and Boltzmann transport, 5 runs (13 atoms, 5 bands): from 4 s (40 irreducible k-points) to 16 s (1,633 irreducible k-points) on 4 vCPUs (Intel Xeon), summing to 41 s.", "Together these used 45 vCPU-minutes."]}}